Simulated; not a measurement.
{"formula": "RbBiNiBr6", "space_group": "P312", "property": "effective masses", "method": {"name": "r²SCAN+U+rVV10 without spin–orbit coupling or phonons, as the bare bands' conductivity masses, averaged over each edge's carriers at 300 K", "program": "The DFT code and BoltzTraP2 26.3.1"}, "notes": ["A carrier's mass is the harmonic mean over directions.", "The distance to the next band is the least at one k-point, among the states within 0.1 eV of the edge.", "A density-of-states mass is that of one band with both spins which would hold as many carriers.", "Spin–orbit coupling on its heavy atoms can change the masses markedly.", "The moments are held in their order, which a real crystal may have lost at 300 K. Another order, even of nearly the same energy, can halve or double a heavy mass.", "These masses can depend strongly on the U, and with the same U two codes differed by a quarter in one of our tests. Real carriers in such a crystal may hop as small polarons, which are left out.", "Coordinates of k are in the reciprocal axes of the conventional cell.", "The remaining notes are on the crystal's structure and ground state.", "In our tests on five chlorides and bromides, the gap in r²SCAN with a U was up to 1.5 eV too narrow.", "With spin–orbit coupling a gap in r²SCAN+U+rVV10 is usually too narrow, so it needn't be nearer the real one than the gap without.", "r²SCAN+U+rVV10 can choose the wrong magnetic order, or give one to a crystal that really has none."], "caution": "Some of these results are doubtful; see the notes after them.", "structure": {"cell": {"a": 7.04, "c": 7.373}, "sites": [["Rb", "1a", 0, 0, 0], ["Bi", "1d", "1/3", "2/3", 0.5], ["Ni", "1f", "2/3", "1/3", 0.5], ["Br", "6l", 0.3826, 0.0312, 0.7093]], "relaxed_in": "r²SCAN+U+rVV10 (U = 2.4 eV on Ni)", "starting_structure": "a calculated one from the Alexandria database"}, "values": {"electron_mass_mₑ": 12, "electron_masses_by_direction_mₑ": {"in the ab plane": 13, "along c": 10}, "electron_density_of_states_mass_mₑ": 10, "effective_density_of_conduction_states_at_300_K_per_cm3": 7.9e+20, "conduction_bottom_at": "L", "distance_to_the_next_conduction_band_of_its_spin_eV": 0.02, "distance_to_the_conduction_bottom_of_the_other_spin_eV": 1.06, "hole_mass_mₑ": 9.6, "hole_masses_by_direction_mₑ": {"in the ab plane": 7.5, "along c": 21}, "hole_density_of_states_mass_mₑ": 12, "effective_density_of_valence_states_at_300_K_per_cm3": 1.1e+21, "valence_top_at": "near k = (0.16, 0.16, 0.46)", "distance_to_the_next_valence_band_of_its_spin_eV": 0.19, "distance_to_the_valence_top_of_the_other_spin_eV": 0.04}, "ground_state": {"method": "r²SCAN+U+rVV10", "program": "dft", "energy_above_hull_meV_per_atom": 50, "magnetic_order": "ferromagnetic", "kind_of_order_is_decided_in_this_method": false}, "notes_on_the_results": {"notes": ["The remaining notes are on the crystal's structure and ground state.", "The magnetic order is undecided, since the lowest states are too close to rank with confidence. The spins lie 7.0 Å or more apart and hardly couple, so they would be paramagnetic at all but the lowest temperatures."], "on_the_method": {"known_error": "We have no test on magnets or on bands as narrow as its electrons' and holes', whose masses depend strongly on the functional and the U, and whose real carriers often hop as small polarons."}}, "run_times": {"this_property": ["r²SCAN+U+rVV10 single point with band energies, 6 runs (9 atoms, 180 k-points, spin-polarised): from 5 s (bands at 2 k-points) to 57 s (bands at 320 k-points) on 16 vCPUs, summing to 2.4 min.", "BoltzTraP2, band interpolation and Boltzmann transport (9 atoms, 9 bands, 181 irreducible k-points): 4 s on 4 vCPUs (AMD EPYC).", "Together these used 38 vCPU-minutes."]}}